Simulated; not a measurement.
{"formula": "AgGaSnSe4", "space_group": "I-4", "property": "Mössbauer parameters", "of": {"nucleus": "119Sn"}, "method": {"name": "r²SCAN+rVV10", "program": "dft", "known_error": "In our tests its isomer shifts missed 27 measured ones by 0.12 mm/s on average, and its splittings were typically a quarter off, and too large for tin(II)."}, "notes": ["The parameters are for atoms at rest. Velocities are for the γ ray of 23.87 keV. The splitting has the sign of eQVzz, for the excited level's tabulated quadrupole moment Q of −132 mb (Stone, IAEA, INDC(NDS)-0833, 2021).", "The isomer shift is against CaSnO₃ or SnO₂, from the density at the nucleus by a straight line that is fitted to the measured shifts of 27 sites. How well it ranks similar crystals hasn't been tested.", "Spin–orbit coupling is left out, which can move the gradients at and beside Sn. In our tests it moved some heavy elements' by next to nothing, and Bi's in Bi₂Se₃ by over half.", "The remaining notes are on the crystal's structure and ground state.", "r²SCAN+rVV10 puts Cu's and Ag's filled d levels too high, so such a compound's gap is typically 0.6 to 1.1 eV too narrow, and can close."], "values": {"sites": {"Sn": {"isomer_shift_mm_per_s": 1.66, "quadrupole_splitting_mm_per_s": 0.18, "Vzz_1e21_V_per_m2": -2.11, "asymmetry": 0, "Vzz_axis": "along c"}}}, "structure": {"cell": {"a": 5.878, "c": 10.817}, "sites": [["Ag", "2a", 0, 0, 0], ["Ga", "2c", 0, 0.5, 0.25], ["Sn", "2b", 0, 0, 0.5], ["Se", "8g", 0.2379, 0.2498, 0.6432]], "relaxed_in": "r²SCAN+rVV10", "starting_structure": "a calculated one from the Materials Project"}, "ground_state": {"method": "r²SCAN+rVV10", "program": "dft", "energy_above_hull_meV_per_atom": 11, "magnetic_order": "none"}, "notes_on_the_results": {"notes": ["By Löwdin's projections, Sn's valence shell holds 1.28 s and 2.04 p electrons, of which the p orbital along the axis of Vzz holds 0.69 electrons, and the two across it 0.68 each on average. These counts move charge from anions to cations, so they compare only between sites with like neighbours, and to about 0.03 electron. In our tests an imbalance of under 0.2 electron followed the gradient poorly. In a few test crystals an s electron was worth about +3.6 mm/s of shift, and a p electron −0.4."]}, "run_times": {"this_property": ["r²SCAN+rVV10 single point with electric field gradients (7 atoms, 200 k-points): 26 s on 4 vCPUs (AMD EPYC).", "r²SCAN+rVV10 single point (7 atoms, 200 k-points): 30 s on 4 vCPUs (AMD EPYC).", "Together these used 3.7 vCPU-minutes."]}}